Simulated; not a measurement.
{"formula": "Ca3CuGe3", "space_group": "C2/m", "property": "orbital make-up of the electronic states", "method": {"name": "r²SCAN, with Löwdin's projections of the states", "program": "our DFT code", "known_error": "In our tests on 61 crystals, our DFT code and VASP agreed within 0.05 eV on a centre and 1 point on a share nine times in ten, but another choice of orbitals often changes a share by 10 to 60% of itself, and typically moves a centre by 0.1 eV, or by 0.3 for an early metal's d and 0.7 for a metal's p."}, "notes": ["Our DFT code projects the states on free atoms' orbitals, made orthogonal by Löwdin's method, and our own script averages over energy, so counts and shares are approximate.", "A shell's centre is the mean energy of the middle 80% of its filled states, over all its element's atoms, and its marks are the means around their 10% and 90% points. Its count includes its share of the bonds, so a formally empty shell has one too.", "Energies are from the Fermi level, and states are counted down to −12 eV, or −17 for Ge 4s and Ge 4p. A shell may have gaps between its marks, so its centre is a mean and needn't be a level. Weight in a distant band can pull a mark far out, and the centre too.", "Densities of states are of both spins, and are converged to about 5%, except beside narrow peaks and in dips. Those at the Fermi level are averaged over about 0.1 eV, so beside a steep edge they take in its tail.", "The rest of the states lies in shells that aren't named, such as most elements' outer s, or in no orbital, as between the atoms. Most metals' empty p shells aren't projected on, so their neighbours' counts and shares take in part of that weight.", "The empty d shell of Ca is projected on for the shares, and not for the counts.", "The d shell of Ca is wide enough to take in part of the neighbours' states, so its weight at the Fermi level can be too high."], "values": {"filled_shells": {"Cu 3d": {"electrons_per_atom": 9.8, "centre_eV": -3.02, "lower_mark_eV": -3.6, "upper_mark_eV": -2.2}, "Ge 4s": {"electrons_per_atom": 1.6, "centre_eV": -8.37, "lower_mark_eV": -10.3, "upper_mark_eV": -4.4}, "Ge 4p": {"electrons_per_atom": 3.7, "centre_eV": -2.25, "lower_mark_eV": -5.1, "upper_mark_eV": -0.6}}, "states_at_the_fermi_level_per_eV_per_atom": 0.24, "mean_states_per_eV_per_atom_in_ranges_from_the_fermi_level": {"−1.5 to 0 eV": 0.5, "−0.3 to 0 eV": 0.3, "0 to 0.3 eV": 0.19, "0 to 1.5 eV": 0.35}, "shares_at_the_fermi_level_percent": {"Ge 4p": 52, "Ca 3d": 32, "Cu 3d": 7, "Ge 4s": 2, "the rest": 6}, "states_at_the_fermi_level_per_eV_per_atom_of_its_element": {"Ca 3d": 0.18, "Cu 3d": 0.12, "Ge 4s": 0.011, "Ge 4p": 0.29}}, "structure": {"cell": {"a": 10.599, "b": 4.41, "c": 14.233, "beta": 110.96}, "sites": [["Ca", "4i", 0.0435, 0, 0.3849], ["Ca", "4i", 0.0982, 0, 0.9203], ["Ca", "4i", 0.2478, 0, 0.2305], ["Cu", "4i", 0.2488, 0, 0.6031], ["Ge", "4i", 0.3691, 0, 0.4577], ["Ge", "4i", 0.3902, 0, 0.9237], ["Ge", "4i", 0.455, 0, 0.7655]], "relaxed_in": "r²SCAN", "starting_structure": "a calculated one from the Alexandria database"}, "ground_state": {"method": "r²SCAN", "program": "our DFT code", "energy_above_hull_meV_per_atom": 0, "magnetic_order": "none"}, "notes_on_the_results": {"notes": ["Within 1.5 eV of the Fermi level the density of states, per eV and atom and averaged over about 0.1 eV, is highest (0.71) at −1.40 eV. Within 1.5 eV of the Fermi level it is lowest (0.16) at +0.45 eV."]}, "run_times": {"this_property": ["Our DFT code, r²SCAN single point with density of states, 2 runs (14 atoms, 9×9×9 k-mesh, 16×16×16 k-mesh for the density of states): 3.5 to 6.4 min each on 16 vCPUs (AMD EPYC).", "Of these, the runs added for the analysis of the shells (methods run: r²SCAN) used 1.7 vCPU-hours.", "Of these, the runs added for the analysis of the Fermi level (methods run: r²SCAN) used 57 vCPU-minutes.", "A calculation may also rest on runs that weren't added for it."]}}